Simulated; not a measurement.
{"formula": "RbVF3", "space_group": "Pm-3m", "property": "magnetic ordering temperature, exchange couplings and magnons", "method": {"name": "r²SCAN+U (U = 1 eV on V) fit to collinear orders' energies, with a classical Monte Carlo", "program": "The DFT code and UppASD 6.0.2", "known_error": "On oxides and fluorides with a U it was mostly too low, and came within a quarter of the measured ordering temperature for 7 of 9 in our first test but only 1 of 11 in a second, where it gave 0.1 to 2 times the measured one, and it was far too high for a ferromagnetic iodide."}, "notes": ["The couplings are from the energies of collinear orders, with the relaxed crystal held. 14 runs were made, in cells of up to 20 atoms. The k-meshes have 32 to 72 points.", "The magnons are from linear spin-wave theory without anisotropy.", "The Curie–Weiss temperature is much rougher than an ordering temperature, and can have the wrong sign where couplings compete.", "A coupling's neighbours are the number of such pairs that an atom of its first site has, on average.", "With the same couplings, quantum spins S would have mean-field and Curie–Weiss temperatures (S + 1)/S times as large as these classical ones.", "With a U the couplings and magnons may still be too strong. Classical spins order too low, which can hide that in the temperature.", "The remaining notes are on the crystal's structure and ground state.", "In our tests on five chlorides and bromides, the gap in r²SCAN with a U was up to 1.5 eV too narrow. We have tested no fluoride, whose gap may be several eV too narrow.", "r²SCAN+U can choose the wrong magnetic order, or give one to a crystal that really has none."], "values": {"neel_temperature_K": 90, "mean_field_temperature_K": 124, "curie_weiss_temperature_K": -126, "model_keeps_the_order": true, "magnon_bandwidth_meV": 21, "fastest_magnon_speed_km_per_s": 7.8, "mean_spins_with_what_they_induce_μB": {"V": 3.0}, "chief_couplings": [{"pair": "V–V", "distance_Å": 4.19, "neighbours": 6, "spins": "opposed", "J_meV": -5.39}, {"pair": "V–V", "distance_Å": 5.92, "neighbours": 12, "spins": "parallel", "J_meV": -0.01}, {"pair": "V–V", "distance_Å": 8.38, "neighbours": 6, "spins": "parallel", "J_meV": -0.02}]}, "measured": ["Measured: Curie-Weiss temperature -190 K (cubic perovskite, magnetic susceptibility).", "Measured: Néel temperature 130 K (cubic perovskite)."], "structure": {"cell": {"a": 4.188}, "sites": [["Rb", "1a", 0, 0, 0], ["V", "1b", 0.5, 0.5, 0.5], ["F", "3c", 0, 0.5, 0.5]], "relaxed_in": "r²SCAN+U (U = 1 eV on V)", "starting_structure": "a measured one from the Crystallography Open Database"}, "ground_state": {"method": "r²SCAN+U", "program": "dft", "energy_above_hull_meV_per_atom": 0, "magnetic_order": "antiferromagnetic"}, "notes_on_the_results": {"notes": ["They are fitted to E = −Σ J e·e over pairs of unit vectors, so a positive J favours parallel spins. There are 4 couplings, out to 8.4 Å, which take in those of longer bonds. Of the couplings, 1 is too small to tell from none, and taken as none. The fit misses the energies by 0.01 meV per spin, where those energies span 32 meV per spin.", "All of one atom's couplings add up to: V +32.1 meV. In such a sum each counts as positive where it favours this order. In the model, parallel spins lie 32 meV per spin above this order, with the structure held.", "In the model this order is stable against every small turn, so no spiral, canting or other order lies lower."]}, "run_times": {"this_property": ["r²SCAN+U single point, 14 runs (spin-polarised): from 5 s (10 atoms, 4×4×4 k-mesh) to 19 s (20 atoms, 36 k-points) on 4 vCPUs, summing to 2.8 min.", "UppASD, classical Heisenberg Monte Carlo temperature scan with the model's ground state and spin waves (2 spins and 24 couplings per cell, supercells of some thousands of spins): 20 s on 16 vCPUs (AMD EPYC).", "Together these used 16 vCPU-minutes."]}}